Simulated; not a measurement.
{"formula": "Be2SeS", "space_group": "I-42d", "property": "surface energy and band edges", "of": {"face": "(1 0 2)", "termination": "Be2SeS, with Be2SeS at 1.77 Å beneath it as cut"}, "method": {"name": "r²SCAN on a slab, with HSE06 for the band edges that are marked so", "program": "dft", "known_error": "In our tests on ten faces, ionisation energies were on average 0.4 eV off in HSE06 and 0.8 in r²SCAN, and up to 1.1 and 1.7 too low (MgO), and seven faces' affinities 0.3 and 0.4 eV off on average, and up to 0.9 and 1.2; the surface energy is untested."}, "notes": ["The band edges are the crystal's own, and leave out the face's states in the gap.", "The cut breaks 5.6 Be–S (2.12 Å) and 5.6 Be–Se (2.22 Å) bonds per nm², for the two new faces together.", "The slab is bare and stoichiometric. A learned potential (PET-OMat) chose its cut and starting positions, from which r²SCAN relaxed it, with its middle held. A reconstruction may have been missed.", "The remaining notes are on the crystal's structure and ground state.", "The gap in r²SCAN is typically 20 to 30% too narrow, by our tests."], "structure": {"cell": {"a": 5.015, "c": 10.022}, "sites": [["Be", "8d", 0.268, 0.25, 0.125], ["Se", "4a", 0, 0, 0], ["S", "4b", 0, 0, 0.5]], "relaxed_in": "r²SCAN", "starting_structure": "a calculated one from the Alexandria database", "slab": {"atoms": 72, "thickness_A": 16.0, "surface_cell": {"a": 5.01, "b": 14.18, "gamma": 90.0}}}, "values": {"surface_energy_J_per_m2": 0.62, "ionisation_energy_eV": 6.41, "electron_affinity_eV": 3.13, "ionisation_energy_hse06_eV": 6.73, "electron_affinity_hse06_eV": 3.03, "gap_at_face_eV": 2.96, "empty_surface_states_below_conduction_bottom_eV": 0.31, "tensile_surface_stress_averaged_over_directions_N_per_m": 0.4, "outer_atoms_move_out_from_slab_middle_A": {"Be": -0.4, "Se": 0.16, "S": 0.04}}, "ground_state": {"method": "r²SCAN", "program": "dft", "energy_above_hull_meV_per_atom": 10, "magnetic_order": "none"}, "run_times": {"this_property": ["The learned potential PET-OMat, first guess at the structure, which DFT may not use (8 atoms): 7 s on 4 vCPUs (AMD EPYC).", "The learned potential PET-OMat, screening and relaxations of candidate slabs, 4 runs (at most 128 atoms): from 29 s (1 face) to 4.7 min (13 faces) on 16 vCPUs (AMD EPYC), summing to 7.2 min.", "r²SCAN relaxation in a fixed cell, 8 runs (cell with vacuum): from 13 s (24 atoms, 9 k-points, 4 steps) to 61 s (72 atoms, 8 k-points, 4 steps) on 16 vCPUs (AMD EPYC), summing to 4.8 min.", "r²SCAN single point, 7 runs: from 9 s (8 atoms, 112 k-points) to 32 s (48 atoms, 3 k-points, cell with vacuum) on 4 vCPUs (AMD EPYC), summing to 2.2 min.", "r²SCAN single point, 16 runs: from 16 s (64 atoms, 4 k-points, cell with vacuum) to 4.0 min (96 atoms, 36 k-points, cell with vacuum) on 16 vCPUs (AMD EPYC), summing to 16 min.", "r²SCAN single point with band energies, 4 runs (cell with vacuum): from 47 s (40 atoms, 16 k-points, bands at 20 k-points) to 2.2 min (96 atoms, 6 k-points, bands at 14 k-points) on 16 vCPUs (AMD EPYC), summing to 5.9 min.", "r²SCAN single point with band energies (8 atoms, 75 k-points, bands at 1 k-point): 7 s on 4 vCPUs (AMD EPYC).", "HSE06 single point with band energies (8 atoms, 75 k-points, bands at 1 k-point): 14 s on 16 vCPUs (AMD EPYC).", "HSE06 single point, 4 runs (cell with vacuum): from 60 s (24 atoms, 4 k-points) to 11 min (64 atoms, 4 k-points) on 16 vCPUs (AMD EPYC), summing to 30 min.", "Together these used 17 vCPU-hours.", "These runs were for 5 cuts of its faces together."]}}